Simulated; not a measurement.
{"formula": "RbCaF3", "space_group": "Pm-3m", "property": "relaxed structure and ground state", "method": {"name": "LAK", "program": "VASP 6.6.1", "in_general": "The crystal is relaxed with density functional theory in VASP, a plane-wave PAW code, using LAK, a meta-GGA functional, with spin. DFT starts from a learned potential's guess (PET-MAD or PET-OMat) where that lies near the starting structure, and from the starting structure too where the guess goes far. A few collinear magnetic orders are tried wherever a moment survives, and the relaxation keeps the starting symmetry unless such an order lowers it. All this is at 0 K, for perfectly ordered crystals, without zero-point energy, spin–orbit coupling, a Hubbard U or long-range dispersion forces. VASP gives the energies, forces and stresses, and our own optimiser moves the atoms and the cell, with the stress corrected for the finite cutoff."}, "structure": {"cell": {"a": 4.442}, "sites": [["Rb", "1a", 0, 0, 0], ["Ca", "1b", 0.5, 0.5, 0.5], ["F", "3c", 0, 0.5, 0.5]], "relaxed_in": "LAK", "starting_structure": "a measured one from the Crystallography Open Database", "before_relaxation": {"space_group": "Pm-3m", "cell": {"a": 4.445}, "sites": [["Rb", "1a", 0, 0, 0], ["Ca", "1b", 0.5, 0.5, 0.5], ["F", "3c", 0, 0.5, 0.5]]}}, "values": {"volume_Å3_per_atom": 17.53, "density_g_per_cm3": 3.46, "formation_energy_eV_per_atom": -3.806, "band_gap_eV": 7.23, "least_direct_gap_eV": 7.36, "magnetic_order": "none"}, "measured": ["Measured at an unlisted temperature: a = 4.445 Å (Journal of Physics C 14, 1713, 1981; COD 1530112). The relaxed volume is 0.2% smaller."], "notes_on_the_results": {"notes": ["Relaxed RbCaF₃: space group Pm-3m, 5 atoms in the primitive cell, 17.53 Å³ per atom, 3.46 g/cm³", "Neighbours: Rb has 12 F at 3.14 Å [RbF₁₂ cuboctahedron]. Ca has 6 F at 2.22 Å [CaF₆ octahedron]. F has 2 Ca at 2.22 Å (180° apart) and 4 Rb at 3.14 Å. The shortest Rb–Ca distance is 3.85 Å.", "Formation energy: −3.806 eV per atom, from bcc Rb (space group Im-3m), fcc Ca (space group Fm-3m) and F₂ molecules.", "Magnetism: no moments survive from a start with parallel spins.", "Band gap (LAK): 7.23 eV, indirect, from R to Γ. The least direct gap is 7.36 eV, at Γ."]}, "run_times": {"this_calculation": ["VASP, LAK single point, 2 runs (5 atoms): 55 s (54 k-points, spin-polarised, light settings) and 77 s (256 k-points) on 4 vCPUs (AMD EPYC).", "The learned potential PET-OMat, finite-difference Hessian to precondition DFT's relaxation (5 atoms): 10 s on 4 vCPUs (AMD EPYC).", "VASP, LAK relaxation (5 atoms, 54 k-points, 3 steps): 2.2 min on 4 vCPUs (AMD EPYC).", "VASP, LAK single point with band energies (5 atoms, 5×5×5 k-mesh, bands at 52 k-points): 2.9 min on 4 vCPUs (AMD EPYC).", "Together these used 30 vCPU-minutes."]}}